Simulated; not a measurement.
{"formula": "PaCu4Al2", "space_group": "I4/mmm", "property": "relaxed structure and formation energy", "method": {"name": "r²SCAN", "program": "dft", "known_error": "On compounds of Pa to Cm in our tests, with or without rVV10, it missed over 50 measured formation enthalpies by 0.07 to 0.08 eV per atom and 147 volumes by 2.2% on average. Its competing phases and elements may have used any of our builds. Put on one zero, their energies agreed within 0.13 meV per atom in nine of ten, but about one magnetic run in fifty ended in another state."}, "notes": ["A learned potential took the relaxation's first steps, and DFT finished it. No distortion of lower symmetry was looked for, except any that an order of spins or orbitals brings, so the crystal may be unstable against one.", "The values with spin–orbit coupling rest on a further run, with no atom moved. All the others leave it out. With Pa to Cm we haven't tested the coupling's effect on the formation energy against measurement, and it can differ much between functionals and between programs.", "The hull is built from a list of measured and predicted phases of these elements, in the same method. Most of those were relaxed by a learned potential and then loosely by DFT, which in a few left the potential's cell as it was.", "In our tests the cohesive energies of 22 transition metals missed by 0.4 eV per atom on average, and a compound carries its elements' errors in proportion.", "In our tests the cohesive energies of Th to Cm missed by up to 1 eV per atom.", "The states at the Fermi level are averaged over about 0.1 eV.", "Our list of phases has no other structure of this formula, so none was compared.", "Few compounds of Pa have been made, so a missing competing phase is likelier than usual.", "Protactinium has no stable isotope, so this crystal is radioactive.", "DFT can miss strong correlation in the 5f bands of protactinium, so the real states at the Fermi level may be quite different."], "values": {"formation_energy_eV_per_atom": -0.241, "energy_above_hull_meV_per_atom": 22, "cohesive_energy_eV_per_atom": 4.4, "band_gap_eV": 0.0, "states_at_fermi_level_per_eV_per_atom": 0.51, "unenhanced_sommerfeld_coefficient_mJ_per_K2_per_mol_of_atoms": 1.2, "density_g_per_cm3": 8.69, "volume_Å3_per_atom": 14.72, "magnetic_order": "none", "formation_energy_with_spin_orbit_eV_per_atom": -0.256, "band_gap_with_spin_orbit_eV": 0.0, "states_at_fermi_level_with_spin_orbit_per_eV_per_atom": 0.63, "dimensions_of_bonding": 3, "is_polar": false, "nearest_neighbours_Å": {"Cu–Cu": 2.46, "Al–Al": 2.54, "Pa–Cu": 2.77}, "neighbours": {"Pa": "12 Cu (4 at 2.77 and 8 at 3.08 Å)", "Cu": "4 Cu (2 at 2.46 and 2 at 2.74 Å), 4 Al at 2.64 Å and 3 Pa (1 at 2.77 and 2 at 3.08 Å)", "Al": "2 Al at 2.54 Å and 8 Cu at 2.64 Å"}, "shortest_distances_of_other_pairs_Å": {"Pa–Al": 3.43}, "lowest_mixture_of_other_formulas": [{"formula": "PaCu3Al2", "space_group": "Cmmm", "share_of_atoms": 0.696, "formation_energy_eV_per_atom": -0.301, "structure_is_by_analogy": true}, {"formula": "PaCu5Al", "space_group": "Pnma", "share_of_atoms": 0.188, "formation_energy_eV_per_atom": -0.17, "structure_is_from": "Alexandria"}, {"formula": "Cu10Al3", "space_group": "P6_3/m", "share_of_atoms": 0.116, "formation_energy_eV_per_atom": -0.188, "structure_is_by_analogy": true}], "energy_above_that_mixture_meV_per_atom": 22}, "structure": {"cell": {"a": 6.371, "c": 5.075}, "sites": [["Pa", "2a", 0, 0, 0], ["Cu", "8h", 0.3073, 0.3073, 0], ["Al", "4d", 0, 0.5, 0.25]], "relaxed_in": "r²SCAN", "before_relaxation": {"source": "a calculated one from the Alexandria database", "space_group": "I4/mmm", "cell": {"a": 6.435, "c": 5.101}, "sites": [["Pa", "2a", 0, 0, 0], ["Cu", "8h", 0.3073, 0.3073, 0], ["Al", "4d", 0, 0.5, 0.25]]}}, "notes_on_the_results": {"notes": ["The formation energy is relative to tetragonal Pa, fcc Cu and fcc Al.", "The relaxed crystal is itself among the listed phases, one from Alexandria.", "No lower state came from starting with parallel or opposed spins."]}, "run_times": {"relaxation_and_ground_state": ["The learned potential PET-MAD, first guess at the structure, which DFT may not use (7 atoms): 12 s on 4 vCPUs (Intel Xeon).", "r²SCAN single point, 11 runs: from 4 s (7 atoms, 7×7×7 k-mesh, light settings) to 2.7 min (14 atoms, 180 k-points, spin-polarised, light settings) on 4 vCPUs, summing to 4.7 min.", "r²SCAN relaxation (7 atoms, 320 k-points, 5 steps): 15 s on 4 vCPUs (Intel Xeon 6975P-C).", "r²SCAN single point with band energies (7 atoms, 8×8×8 k-mesh, bands at 216 k-points): 32 s on 4 vCPUs (Intel Xeon Platinum 8124M).", "r²SCAN single point with density of states (7 atoms, 6×6×6 k-mesh, 12×12×12 k-mesh for the density of states): 8 s on 4 vCPUs (Intel Xeon 6975P-C).", "r²SCAN+SOC single point with density of states (7 atoms, 6×6×6 k-mesh, 12×12×12 k-mesh for the density of states): 45 s on 4 vCPUs (Intel Xeon 6975P-C).", "Together these used 26 vCPU-minutes."]}}